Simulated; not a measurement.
{"formula": "BaSrSn2Bi", "space_group": "Imm2", "property": "relaxed structure and formation energy", "method": {"name": "r²SCAN+rVV10", "program": "dft"}, "notes": ["A learned potential took the relaxation's first steps, and DFT finished it. No distortion of lower symmetry was looked for, except any that an order of spins or orbitals brings, so the crystal may be unstable against one.", "The values with spin–orbit coupling rest on a further run, with no atom moved. All the others leave it out.", "The hull is built from a list of measured and predicted phases of these elements, in the same method. Most of those were relaxed by a learned potential and then loosely by DFT, which in a few left the potential's cell as it was.", "Without spin–orbit coupling, which lowers free atoms of Tl, Pb, Bi and Po, the cohesive energy is too high.", "The states at the Fermi level are averaged over about 0.1 eV.", "A label such as Sn1 counts that element's sites, in the structure's order.", "Our list of phases has no other structure of this formula, so none was compared."], "values": {"formation_energy_eV_per_atom": -0.749, "energy_above_hull_meV_per_atom": 95, "cohesive_energy_eV_per_atom": 3.48, "band_gap_eV": 0.0, "states_at_fermi_level_per_eV_per_atom": 0.37, "unenhanced_sommerfeld_coefficient_mJ_per_K2_per_mol_of_atoms": 0.86, "density_g_per_cm3": 6.1, "volume_Å3_per_atom": 36.56, "magnetic_order": "none", "formation_energy_with_spin_orbit_eV_per_atom": -0.756, "band_gap_with_spin_orbit_eV": 0.0, "states_at_fermi_level_with_spin_orbit_per_eV_per_atom": 0.36, "dimensions_of_bonding": 3, "is_polar": true, "nearest_neighbours_Å": {"Sn–Bi": 2.9, "Sn–Sn": 2.9, "Sr–Bi": 3.38, "Ba–Bi": 3.7}, "neighbours": {"Ba": "4 Bi at 3.70 Å and 6 Sn (4 at 3.71 and 2 at 4.03 Å)", "Sr": "2 Bi at 3.38 Å and 6 Sn (4 at 3.51 and 2 at 3.55 Å)", "Sn1": "2 Sn at 2.90 Å, 1 Bi at 2.90 Å, 2 Sr at 3.55 Å and 4 Ba at 3.71 Å", "Sn2": "2 Sn at 2.90 Å (108° apart), 4 Sr at 3.51 Å and 2 Ba at 4.03 Å", "Bi": "1 Sn at 2.90 Å, 2 Sr at 3.38 Å and 4 Ba at 3.70 Å"}, "lowest_mixture_of_other_formulas": [{"formula": "BaSn2", "space_group": "P-3m1", "share_of_atoms": 0.6, "formation_energy_eV_per_atom": -0.726, "structure_is_from": "the Materials Project"}, {"formula": "Sr11Bi10", "space_group": "I4/mmm", "share_of_atoms": 0.323, "formation_energy_eV_per_atom": -1.06, "structure_is_from": "the Materials Project"}, {"formula": "Sr2Bi3", "space_group": "Pnna", "share_of_atoms": 0.077, "formation_energy_eV_per_atom": -0.855, "structure_is_from": "the Materials Project"}], "energy_above_that_mixture_meV_per_atom": 95}, "structure": {"cell": {"a": 4.677, "b": 4.966, "c": 15.743}, "sites": [["Ba", "2a", 0, 0, 0], ["Sr", "2b", 0, 0.5, 0.2462], ["Sn", "2a", 0, 0, 0.407], ["Sn", "2b", 0, 0.5, 0.7987], ["Bi", "2a", 0, 0, 0.5914]], "relaxed_in": "r²SCAN+rVV10", "before_relaxation": {"source": "a calculated one from the Alexandria database", "space_group": "Imm2", "cell": {"a": 4.785, "b": 5.005, "c": 15.668}, "sites": [["Ba", "2a", 0, 0, 0], ["Sr", "2b", 0, 0.5, 0.2491], ["Sn", "2a", 0, 0, 0.4069], ["Sn", "2b", 0, 0.5, 0.7947], ["Bi", "2a", 0, 0, 0.5958]]}}, "notes_on_the_results": {"notes": ["The formation energy is relative to bcc Ba, fcc Sr (ferromagnetic in r²SCAN+rVV10, unlike the real metal; the moments lower that metal by about 8 meV per Sr atom), grey Sn and rhombohedral Bi.", "No moments survive from a start with parallel spins."], "on_the_method": {"known_error": "On compounds with a large volume per atom in our tests, it missed measured formation enthalpies by 0.06 eV per atom and volumes by 1.7% on average. Its competing phases and elements may have used any of our builds. Put on one zero, their energies agreed within 0.13 meV per atom in nine of ten, but about one magnetic run in fifty ended in another state."}}, "run_times": {"relaxation_and_ground_state": ["The learned potential PET-MAD, first guess at the structure, which DFT may not use (5 atoms): 11 s on 4 vCPUs (AMD EPYC).", "r²SCAN+rVV10 single point, 3 runs (5 atoms): from 7 s (200 k-points, light settings) to 15 s (200 k-points, spin-polarised, light settings) on 4 vCPUs, summing to 32 s.", "r²SCAN+rVV10 relaxation, 2 runs (5 atoms): 12 s (480 k-points, 5 steps) and 15 s (240 k-points, 8 steps) on 16 vCPUs (AMD EPYC).", "r²SCAN+rVV10 single point with band energies (5 atoms, 243 k-points, bands at 220 k-points): 9 s on 16 vCPUs (AMD EPYC).", "r²SCAN+rVV10 single point with density of states (5 atoms, 144 k-points, 1,152-point k-mesh for the density of states): 8 s on 16 vCPUs (AMD EPYC).", "r²SCAN+rVV10+SOC single point with density of states (5 atoms, 144 k-points, 1,152-point k-mesh for the density of states): 26 s on 16 vCPUs (AMD EPYC).", "Together these used 22 vCPU-minutes."]}}